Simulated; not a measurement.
{"formula": "CaPtTeO6", "space_group": "P-31c", "property": "relaxed structure and formation energy", "method": {"name": "r²SCAN", "program": "dft", "known_error": "On oxides and halides in our tests, it missed measured formation enthalpies by 0.07 eV per atom and volumes by 1% on average. Its competing phases and elements may have used any of our builds. Put on one zero, their energies agreed within 0.13 meV per atom in nine of ten, but about one magnetic run in fifty ended in another state."}, "notes": ["A learned potential took the relaxation's first steps, and DFT finished it. No distortion of lower symmetry was looked for, except any that an order of spins or orbitals brings, so the crystal may be unstable against one.", "The values with spin–orbit coupling rest on a further run, with no atom moved. All the others leave it out.", "The hull is built from a list of measured and predicted phases of these elements, in the same method. Most of those were relaxed by a learned potential and then loosely by DFT, which in a few left the potential's cell as it was.", "In our tests the cohesive energies of 22 transition metals missed by 0.4 eV per atom on average, and a compound carries its elements' errors in proportion.", "The formation energy is relative to fcc Ca, fcc Pt, trigonal Te and O₂ molecules.", "Our list of phases has no other structure of this formula, so none was compared.", "In our tests on compounds of Rh, Ir, Pd, Pt or Au with oxygen or a halogen, the gap in r²SCAN was typically 30 to 50% narrower than HSE06's, which may itself be too wide."], "values": {"formation_energy_eV_per_atom": -1.57, "energy_above_hull_meV_per_atom": 0, "cohesive_energy_eV_per_atom": 4.58, "band_gap_eV": 2.83, "gap_is_direct": false, "least_direct_gap_eV": 2.87, "density_g_per_cm3": 6.48, "volume_Å3_per_atom": 13.07, "magnetic_order": "none", "formation_energy_with_spin_orbit_eV_per_atom": -1.573, "band_gap_with_spin_orbit_eV": 2.76, "least_direct_gap_with_spin_orbit_eV": 2.78, "dimensions_of_bonding": 3, "is_polar": false, "nearest_neighbours_Å": {"Te–O": 1.94, "Pt–O": 2.01, "Ca–O": 2.37}, "neighbours": {"Ca": "6 O at 2.37 Å [CaO₆ octahedron]", "Pt": "6 O at 2.01 Å [PtO₆ octahedron, angles 79 to 94°]", "Te": "6 O at 1.94 Å [TeO₆ octahedron, angles 83 to 93°]", "O": "1 Te at 1.94 Å, 1 Pt at 2.01 Å (Te–O–Pt 99°) and 1 Ca at 2.37 Å"}, "shortest_distances_of_other_pairs_Å": {"Ca–Pt": 3.91}, "lowest_mixture_of_other_formulas": [{"formula": "CaTeO4", "space_group": "Pbcn", "share_of_atoms": 0.667, "formation_energy_eV_per_atom": -1.963, "structure_is_from": "the Materials Project"}, {"formula": "PtO2", "space_group": "Pnnm", "share_of_atoms": 0.333, "formation_energy_eV_per_atom": -0.625, "structure_is_from": "the Materials Project"}], "energy_above_that_mixture_meV_per_atom": -53}, "structure": {"cell": {"a": 5.205, "c": 10.028}, "sites": [["Ca", "2b", 0, 0, 0], ["Pt", "2c", "1/3", "2/3", 0.25], ["Te", "2d", "2/3", "1/3", 0.25], ["O", "12i", 0.0099, 0.3678, 0.6433]], "relaxed_in": "r²SCAN", "before_relaxation": {"source": "a calculated one from the Alexandria database", "space_group": "P-31c", "cell": {"a": 5.273, "c": 10.143}, "sites": [["Ca", "2b", 0, 0, 0], ["Pt", "2c", "1/3", "2/3", 0.25], ["Te", "2d", "2/3", "1/3", 0.25], ["O", "12i", 0.0089, 0.3678, 0.6428]]}}, "notes_on_the_results": {"notes": ["Through its 6 O, Ca shares corners with 6 Pt and 6 Te. Through its 6 O, Pt shares edges with 3 Te, and corners with 6 Ca. Through its 6 O, Te shares edges with 3 Pt, and corners with 6 Ca.", "The relaxed crystal is itself among the listed phases, one from Alexandria.", "No moments survive from a start with parallel spins.", "The band gap is indirect, from a point near k = (0.5, −0.04, 0.33) to a point near k = (0.63, −0.29, 0.08). The least direct gap lies at a point near k = (0.56, −0.21, 0.29). Here k is in the reciprocal axes of the conventional cell."]}, "run_times": {"relaxation_and_ground_state": ["The learned potential PET-MAD, first guess at the structure, which DFT may not use (18 atoms): 16 s on 4 vCPUs (AMD EPYC).", "r²SCAN single point, 3 runs (18 atoms): from 9 s (32 k-points) to 13 s (48 k-points, spin-polarised) on 4 vCPUs (AMD EPYC), summing to 34 s.", "r²SCAN relaxation (18 atoms, 48 k-points, 5 steps): 17 s on 4 vCPUs (AMD EPYC).", "r²SCAN single point with band energies, 3 runs (18 atoms, 48 k-points): from 12 s (bands at 21 k-points) to 20 s (bands at 48 k-points) on 4 vCPUs (AMD EPYC), summing to 47 s.", "r²SCAN+SOC single point with band energies (18 atoms, 32 k-points, bands at 12 k-points): 15 s on 16 vCPUs (AMD EPYC).", "Together these used 12 vCPU-minutes."]}}